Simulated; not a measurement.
{"formula": "(N2H5)2(C2N8)", "space_group": "P-1", "property": "effective masses", "method": {"name": "r²SCAN+rVV10 without spin–orbit coupling or phonons, as the bare bands' conductivity masses, averaged over each edge's carriers at 300 K", "program": "The DFT code and BoltzTraP2 26.3.1", "known_error": "We have no test on crystals of molecules or on bands as narrow as its electrons', whose masses depend strongly on the functional, and whose real carriers often hop as small polarons."}, "notes": ["A carrier's mass is the harmonic mean over directions.", "The distance to the next band is the least at one k-point, among the states within 0.1 eV of the edge.", "Coordinates of k are in the reciprocal axes of the conventional cell.", "The remaining notes are on the crystal's structure and ground state.", "In a crystal of molecules, the gap in r²SCAN+rVV10 was typically 35 to 45% narrower than by G₀W₀ in our tests."], "caution": "Some of these results are doubtful; see the notes after them.", "structure": {"cell": {"a": 3.529, "b": 8.016, "c": 8.224, "alpha": 104.55, "beta": 104.62, "gamma": 101.96}, "sites": [["C", "2i", -0.0015, 0.423, 0.4312], ["H", "2i", 0.1735, 0.8069, 0.3768], ["H", "2i", 0.1598, 0.9587, 0.2663], ["H", "2i", 0.2154, 0.282, 0.9904], ["H", "2i", 0.2166, 0.415, 0.8623], ["H", "2i", 0.409, 0.7935, 0.2134], ["N", "2i", -0.013, 0.2608, 0.449], ["N", "2i", 0.0114, 0.4244, 0.2702], ["N", "2i", -0.0069, 0.1606, 0.2936], ["N", "2i", 0.0083, 0.2579, 0.1877], ["N", "2i", 0.1669, 0.8267, 0.2553], ["N", "2i", 0.2239, 0.2894, 0.8684]], "relaxed_in": "r²SCAN+rVV10", "starting_structure": "a calculated one from the Materials Cloud three-dimensional crystals database, as copied in the data set Massive Atomic Diversity"}, "values": {"electron_mass_mₑ": 5.6, "electron_masses_by_direction_mₑ": {"at 16° from the normal to the bc plane": 3.3, "at 20° from c": 5.6, "at 15° from b": 18}, "electron_density_of_states_mass_mₑ": 6.0, "effective_density_of_conduction_states_at_300_K_per_cm3": 3.7e+20, "conduction_bottom_at": "zone-boundary point k = (0.5, 0, 0)", "distance_to_the_next_conduction_band_eV": 0.28, "hole_mass_mₑ": 2.8, "hole_masses_by_direction_mₑ": {"at 2° from a": 1.1, "at 10° from the normal to the ab plane": 9.6, "at 9° from the normal to the ac plane": 12}, "hole_density_of_states_mass_mₑ": 5.5, "effective_density_of_valence_states_at_300_K_per_cm3": 3.2e+20, "valence_top_at": "zone-boundary point k = (−0.5, 0.5, 0.5)", "distance_to_the_next_valence_band_eV": 0.02}, "ground_state": {"method": "r²SCAN+rVV10", "program": "dft", "energy_above_hull_meV_per_atom": 240, "magnetic_order": "none"}, "notes_on_the_results": {"notes": ["HSE06 puts the valence top at zone-boundary point k = (0.5, 0, 0), so the holes' masses may differ from these."]}, "run_times": {"this_property": ["r²SCAN+rVV10 single point with band energies, 6 runs (24 atoms, 48 k-points): from 6 s (bands at 2 k-points) to 12 s (bands at 320 k-points) on 16 vCPUs (Intel Xeon), summing to 60 s.", "BoltzTraP2, band interpolation and Boltzmann transport (24 atoms, 5 bands, 653 irreducible k-points): 10 s on 4 vCPUs (Intel Xeon).", "Together these used 17 vCPU-minutes."]}}